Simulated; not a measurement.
{"formula": "Ba2HTeF", "space_group": "I-4m2", "property": "electric field gradients and quadrupole couplings", "method": {"name": "r²SCAN+rVV10", "program": "dft", "known_error": "In our tests on 74 crystals, 83 quadrupole couplings of various elements lay typically 10% from the measured ones, and within 25% four times in five, though small ones can be far off."}, "notes": ["The gradients are for atoms at rest. Vzz is the tensor's principal value of largest size. A coupling is the size of eQVzz/h, for the isotope's tabulated quadrupole moment Q (Stone, IAEA, INDC(NDS)-0833, 2021).", "Spin–orbit coupling is left out, which can move the gradients at and beside Te. In our tests it moved some heavy elements' by next to nothing, and Bi's in Bi₂Se₃ by over half.", "Our tests had no ²H.", "The remaining notes are on the crystal's structure and ground state.", "The gap in r²SCAN+rVV10 is typically 20 to 30% too narrow, by our tests.", "With spin–orbit coupling a gap in r²SCAN+rVV10 is usually too narrow, so it needn't be nearer the real one than the gap without."], "values": {"sites": {"Ba": {"Vzz_1e21_V_per_m2": 5.85, "asymmetry": 0.54, "Vzz_axis": "along c", "isotope": "137Ba", "quadrupole_coupling_size_MHz": 33.4, "highest_NQR_line_MHz": 17.5}, "H": {"Vzz_1e21_V_per_m2": -0.02, "asymmetry": 0.0, "isotope": "2H", "quadrupole_coupling_size_MHz": 0.0014, "highest_NQR_line_MHz": 0.0011}, "Te": {"Vzz_1e21_V_per_m2": 4.21, "asymmetry": 0.0}, "F": {"Vzz_1e21_V_per_m2": 0.147, "asymmetry": 0.0}}}, "structure": {"cell": {"a": 4.375, "c": 13.754}, "sites": [["Ba", "4e", 0, 0, 0.3572], ["H", "2c", 0, 0.5, 0.25], ["Te", "2a", 0, 0, 0], ["F", "2d", 0, 0.5, 0.75]], "relaxed_in": "r²SCAN+rVV10", "starting_structure": "a calculated one from the Alexandria database"}, "ground_state": {"method": "r²SCAN+rVV10", "program": "dft", "energy_above_hull_meV_per_atom": 0, "magnetic_order": "none"}, "run_times": {"this_property": ["r²SCAN+rVV10 single point with electric field gradients (5 atoms, 288 k-points): 7 s on 4 vCPUs (AMD EPYC)."]}}